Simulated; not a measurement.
{"formula": "CsCuRu2O8", "space_group": "R-3", "property": "magnetic ground state among collinear orders", "method": {"name": "r²SCAN+U (U = 3 eV on Cu)", "program": "dft", "known_error": "It can choose the wrong order, or give one to a crystal that really has none, and on three antiferromagnets of divalent Cu in our tests, r²SCAN with a U made the strongest coupling 1.3 to 1.9 times the measured one. Its competing phases and elements may have used any of our builds. Put on one zero, their energies agreed within 0.13 meV per atom in nine of ten, but about one magnetic run in fifty ended in another state."}, "notes": ["The moments are spins alone, and a site's is that within a sphere whose radius is about 0.4 of its atom's shortest bond. That holds only a third to three quarters of a 4d or 5d ion's spin.", "A label such as O1 counts that element's sites, in the structure's order.", "The polarisation is averaged over about 0.1 eV."], "caution": "Some of these results are doubtful; see the notes after them.", "structure": {"cell": {"a": 5.15, "c": 26.564}, "sites": [["Cs", "3a", 0, 0, 0], ["Cu", "3b", 0, 0, 0.5], ["Ru", "6c", 0, 0, 0.2321], ["O", "6c", 0, 0, 0.2974], ["O", "18f", -0.002, 0.3537, 0.122]], "relaxed_in": "r²SCAN+U (U = 3 eV on Cu)", "starting_structure": "a calculated one from the Alexandria database"}, "values": {"magnetic_order": "ferrimagnetic", "kind_of_order_is_decided_in_this_method": false, "net_moment_μB_per_formula_unit": 2.0, "magnetisation_T": 0.11, "site_moments_μB": {"Cu": -0.34, "Ru": 0.49, "O1": 0.11, "O2": 0.08}, "spin_polarisation_at_fermi_level_percent": 100, "whole_band_gap_of_the_insulating_spin_eV": 1.84, "list_of_orders": [{"order": "the ground state's order (spins opposed in all of the Cu–Ru pairs at 3.44 Å, none of the Ru–Ru pairs at 4.58 Å and none at 6.14 Å)", "energy_meV_per_magnetic_atom": 0}, {"order": "spins opposed in all of the Cu–Ru pairs at 3.44 Å, none of the Ru–Ru pairs at 4.58 Å and all at 6.14 Å", "energy_meV_per_magnetic_atom": 0.6}, {"order": "spins opposed in 2/3 of the Cu–Ru pairs at 3.44 Å, 2/3 of the Ru–Ru pairs at 4.58 Å and 2/3 at 6.14 Å (0.2 μB on Cu)", "energy_meV_per_magnetic_atom": 31}]}, "ground_state": {"method": "r²SCAN+U", "program": "dft", "energy_above_hull_meV_per_atom": 62}, "notes_on_the_results": {"notes": ["By their coarse meshes of k-points, the list's energies can be several meV off.", "The magnetic order is undecided, since the lowest states are too close to rank with confidence. One of them has opposed spins and no net moment, and the values are for another. Spins are opposed in all of the Cu–Ru pairs at 3.44 Å and in none of the Ru–Ru pairs at 4.58 Å.", "This is the lowest state found from ten collinear starts. The list's distances and energies, per Cu or Ru atom, are from rougher runs with fewer k-points, on the structure relaxed from parallel spins. Some spins of a parallel start turned over by themselves, so there is no relaxed parallel state to compare with. The list leaves out further states, from +31 up.", "The electrons with a U may settle in several states, and this is the lowest that a search found in this cell.", "It is a half-metal, with its gap in the minority spin.", "The crystal comes out as a metal with its U, which suits insulators: a U favours moments, and an order of charges or orbitals that would open a gap can be missed.", "The ground state leaves out spin–orbit coupling, which is strong on Ru, and can change or remove the moments, and with them the order and any gap."]}}